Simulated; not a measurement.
{"formula": "Sc6SbO12", "space_group": "R-3", "property": "magnetic ground state among collinear orders", "method": {"name": "r²SCAN", "program": "dft", "known_error": "On oxides and halides that come out as metals without a U in our tests, it told rightly whether a magnet has a net moment or is an antiferromagnet in 25 of 44, and gave moments to 32 of 38 that have no magnetic order. Its competing phases and elements may have used one too. Put on one zero, their energies agreed within 0.13 meV per atom in nine of ten, but about one magnetic run in fifty ended in another state."}, "notes": ["The moments are spins alone, and a site's is that within a sphere whose radius is about 0.4 of its atom's shortest bond.", "A label such as O1 counts that element's sites, in the structure's order.", "The values with spin–orbit coupling rest on a further run, with no atom moved and the spins started along c. All the others leave it out.", "Without a U, r²SCAN can turn an insulating oxide or halide with moments into a metal.", "r²SCAN can give a metal moments that are too large, or that the real one lacks, and can choose the wrong order."], "caution": "Some of these results are doubtful; see the notes after them.", "values": {"magnetic_order": "ferromagnetic", "kind_of_order_is_decided_in_this_method": false, "net_moment_μB_per_formula_unit": 1.0, "magnetisation_T": 0.054, "site_moments_μB": {"O1": 0.04, "O2": 0.13}, "spin_polarisation_at_fermi_level_percent": -95, "whole_band_gap_of_the_insulating_spin_eV": 4.65, "with_spin_orbit": {"net_spin_moment_μB_per_formula_unit": 1.0}, "without_it_on_the_same_k_points": {"net_spin_moment_μB_per_formula_unit": 1.0}, "list_of_orders": [{"order": "parallel spins", "energy_meV_per_magnetic_atom": 0}, {"order": "no moments", "energy_meV_per_magnetic_atom": 6.7}]}, "structure": {"cell": {"a": 9.279, "c": 8.709}, "sites": [["Sc", "18f", 0.0391, 0.2532, 0.6453], ["Sb", "3a", 0, 0, 0], ["O", "18f", 0.03, 0.1958, 0.8831], ["O", "18f", 0.0283, 0.2156, 0.3951]], "relaxed_in": "r²SCAN", "starting_structure": "a calculated one from the Alexandria database"}, "ground_state": {"method": "r²SCAN", "program": "dft", "energy_above_hull_meV_per_atom": 52}, "notes_on_the_results": {"notes": ["By their coarse meshes of k-points, the list's energies can be several meV off.", "The polarisation is averaged over about 0.1 eV, and is negative since it favours the minority spin.", "The magnetic order is undecided, since no order with opposed spins was tried. The values are for parallel spins.", "This is the lowest state found from two collinear starts. The list's distances and energies, per magnetic atom, are from rougher runs with fewer k-points, on the structure relaxed from parallel spins. With the two compared states relaxed and with the full k-points, the best other state lies 5.2 meV per magnetic atom higher. The atoms that count as magnetic here are half of the O.", "The ground state's Fermi level lies about 0.2 eV below a gap of about 4.3 eV, with 1 hole between them for every 19 atoms. It is a half-metal, with its gap in the majority spin. The polarisation's average reaches an edge of that gap, so the polarisation isn't a half-metal's 100% in the other spin, and the crystal may only be near one."]}}